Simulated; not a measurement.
{"formula": "Gd2OSe2", "space_group": "Pnma", "property": "electric field gradients and quadrupole couplings", "method": {"name": "r²SCAN", "program": "dft", "known_error": "In our tests on 74 crystals, none a known magnet or with a U, 83 quadrupole couplings lay typically 10% from the measured ones, but small ones can be far off, and in four salts with nearly degenerate d orbitals Fe's Mössbauer splittings were mostly 1.6 to 3 times too large."}, "notes": ["The gradients are for atoms at rest. Vzz is the tensor's principal value of largest size. A coupling is the size of eQVzz/h, for the isotope's tabulated quadrupole moment Q (Stone, IAEA, INDC(NDS)-0833, 2021). A site's number counts its element's sites in the structure's order.", "Spin–orbit coupling is left out, which can move the gradients at and beside Gd. In our tests it moved some heavy elements' by next to nothing, and Bi's in Bi₂Se₃ by over half.", "The gradient at Gd1 and Gd2 is less sure than the known error says: in our tests on three metals, Gd's was 0.4 to 1.6 times the measured one.", "The gradients are those of the magnetic state, whose order, uneven filling of the orbitals or slight distortion can give a site a gradient or an asymmetry that the structure's symmetry forbids. Where it makes a site's atoms differ, the largest is given. An NQR line leaves out the hyperfine field of that order, which would split it.", "The remaining notes are on the crystal's structure and ground state.", "The gap in r²SCAN is typically 20 to 30% too narrow, by our tests.", "r²SCAN can choose the wrong magnetic order, or give one to a crystal that really has none."], "structure": {"cell": {"a": 16.209, "b": 3.962, "c": 7.074}, "sites": [["Gd", "4c", 0.0387, 0.25, 0.198], ["Gd", "4c", 0.1609, 0.25, 0.7593], ["O", "4c", 0.0304, 0.25, 0.8726], ["Se", "4c", 0.3196, 0.25, 0.5513], ["Se", "4c", 0.4012, 0.25, 0.0116]], "relaxed_in": "r²SCAN", "starting_structure": "a measured one from the Crystallography Open Database"}, "values": {"sites": {"Gd1": {"Vzz_1e21_V_per_m2": 16.0, "asymmetry": 0.35, "isotope": "155Gd", "quadrupole_coupling_size_MHz": 490, "highest_NQR_line_MHz": 250}, "Gd2": {"Vzz_1e21_V_per_m2": -9.77, "asymmetry": 0.16, "isotope": "155Gd", "quadrupole_coupling_size_MHz": 300, "highest_NQR_line_MHz": 151}, "O": {"Vzz_1e21_V_per_m2": -0.64, "asymmetry": 0.33, "Vzz_axis": "at 39° to its shortest bond (to Gd)", "isotope": "17O", "quadrupole_coupling_size_MHz": 0.399, "highest_NQR_line_MHz": 0.117}, "Se1": {"Vzz_1e21_V_per_m2": -1.8, "asymmetry": 0.33}, "Se2": {"Vzz_1e21_V_per_m2": 3.67, "asymmetry": 0.54}}}, "ground_state": {"method": "r²SCAN", "program": "dft", "energy_above_hull_meV_per_atom": 0, "magnetic_order": "antiferromagnetic"}, "notes_on_the_results": {"notes": ["By Löwdin's projections, O's p orbital along the axis of Vzz holds 1.66 electrons, and the two across it 1.65 each on average. These counts move charge from anions to cations, so they compare only between sites with like neighbours, and to about 0.03 electron. In our tests an imbalance of under 0.2 electron followed the gradient poorly.", "The remaining notes are on the crystal's structure and ground state.", "An estimate puts this formula's other structure higher. It rests on a stored DFT result in the DFT code's r²SCAN+rVV10, shifted by a fit to the scale of the DFT code's r²SCAN. Only the shift depends on a structure that a learned potential relaxed."]}, "run_times": {"this_property": ["r²SCAN single point with electric field gradients (20 atoms, 100 k-points, spin-polarised): 97 s on 16 vCPUs (AMD EPYC).", "r²SCAN single point (20 atoms, 100 k-points, spin-polarised): 76 s on 16 vCPUs (AMD EPYC).", "Together these used 46 vCPU-minutes."]}}